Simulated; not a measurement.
{"formula": "Ni2Fe3W(PO4)6", "space_group": "R3", "property": "band gap and magnetic moments under pressure", "method": {"name": "r²SCAN+U (U = 2.4 eV on Ni, 2.5 eV on Fe and 3 eV on W), from cells of slightly less and more volume with the shape and atoms relaxed, at 0 K", "program": "dft", "known_error": "In our tests of r²SCAN on nine mostly stiff crystals without moments, the gap's dE/d ln V was on average 1.0 eV from the measured one and its dE/dP 7 meV per GPa, though a soft crystal's error per GPa can be many times that, and those tests say nothing of a magnet's slopes."}, "notes": ["The slopes leave out spin–orbit coupling, which can change them.", "The remaining notes are on the crystal's structure and ground state.", "The gap in r²SCAN+U may be too narrow, but a U on Mo or W can also open a gap in a crystal that is really a metal.", "The magnetic orders were compared without spin–orbit coupling, which is strong on W, and can change which is lowest.", "r²SCAN+U can choose the wrong magnetic order, or give one to a crystal that really has none."], "caution": "The crystal's structure or ground state is in some doubt; see the notes after the results.", "values": {"gap_slope_with_pressure_meV_per_GPa": 16.7, "gap_slope_with_log_volume_eV": -2.39, "least_direct_gap_slope_with_log_volume_eV": -2.52, "log_moment_slope_with_log_volume": 0.04, "hydrostatic_bulk_modulus_GPa": 143}, "structure": {"cell": {"a": 8.59, "c": 20.411}, "sites": [["Ni", "3a", 0, 0, -0.0018], ["Ni", "3a", 0, 0, 0.4956], ["Fe", "3a", 0, 0, 0.1394], ["Fe", "3a", 0, 0, 0.3513], ["Fe", "3a", 0, 0, 0.6385], ["W", "3a", 0, 0, 0.8516], ["P", "9b", 0.0048, 0.2959, 0.2443], ["P", "9b", 0.0345, 0.668, 0.4098], ["O", "9b", 0.001, 0.1987, 0.3064], ["O", "9b", 0.0104, 0.8104, 0.8062], ["O", "9b", 0.0121, 0.1793, 0.9176], ["O", "9b", 0.0177, 0.8349, 0.4221], ["O", "9b", 0.1415, 0.4648, 0.8496], ["O", "9b", 0.1442, 0.6793, 0.3508], ["O", "9b", 0.1673, 0.6824, 0.7358], ["O", "9b", 0.1674, 0.4854, 0.236]], "relaxed_in": "r²SCAN+U (U = 2.4 eV on Ni, 2.5 eV on Fe and 3 eV on W)", "starting_structure": "a calculated one from the Materials Project"}, "ground_state": {"method": "r²SCAN+U", "program": "dft", "energy_above_hull_meV_per_atom": 29, "band_gap_eV": 1.98, "band_gap_with_spin_orbit_eV": 1.88, "magnetic_order": "ferrimagnetic", "kind_of_order_is_decided_in_this_method": false}, "notes_on_the_results": {"notes": ["With 2% less and more volume (steps of 0.02 in ln V), and the shape and atoms relaxed, in the same magnetic order, the pressure changes by +3.00 and −2.72 GPa, which is a bulk modulus of 143 GPa. Each 1% of volume changes a by 0.27% and c by 0.47%.", "The r²SCAN+U gap changes by +44 meV when squeezed and by −52 meV when stretched, so dE/d ln V is −2.39 eV and dE/dP is 16.7 meV per GPa.", "The least direct gap changes by +47 meV when squeezed and by −54 meV when stretched, so its dE/d ln V is −2.52 eV and its dE/dP is 17.6 meV per GPa.", "The integral of the spin density's size, which is 0.55 μB per atom, changes by −0.07% when squeezed and by +0.07% when stretched, so d ln m/d ln V is 0.04.", "The remaining notes are on the crystal's structure and ground state.", "The magnetic order is undecided, since the lowest states are too close to rank with confidence.", "The ground state's band edges weren't searched for again with spin–orbit coupling, so its gap with that may be too wide."]}, "run_times": {"this_property": ["r²SCAN+U relaxation in a fixed cell, 5 runs (36 atoms, 98 k-points, spin-polarised): from 84 s (4 steps) to 1.9 min (6 steps) on 16 vCPUs, summing to 8.5 min.", "r²SCAN+U single point with band energies, 3 runs (36 atoms, 98 k-points, spin-polarised): from 51 s to 57 s (both of those: bands at 31 k-points) on 16 vCPUs (AMD EPYC), summing to 2.7 min.", "Together these used 3.0 vCPU-hours."]}}